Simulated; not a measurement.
{"formula": "Ca2CdAs2", "space_group": "Cmc2_1", "property": "second-order optical susceptibility", "method": {"name": "r²SCAN perturbation theory to third order, for the electrons at low frequency with the ions held, on the structure from r²SCAN+rVV10", "program": "The DFT code, with our own scripts for the figures over directions", "known_error": "In our tests on CdTe, ZnGeP₂, GaAs and ZnO, whose gaps in r²SCAN are under 1.5 eV, the largest entries were 1.2, 1.2, 1.35 and 3.2 times those measured with infrared light (ZnO's by Zu et al., arXiv:2304.14532), and a smaller entry was far rougher."}, "notes": ["The response has local fields but no excitons, and keeps r²SCAN's own gap, which is about 1.4 eV on its k-mesh, though a mesh can miss the band edges.", "d is half of χ⁽²⁾, in Voigt's notation with x, y and z along a, b and c. Symmetry, and Kleinman's at low frequency, gives the entries that aren't listed, and all change sign in the inverted crystal.", "A powder's d is Kurtz and Perry's root mean square over orientations, which ignores phase matching. The largest d is a size, without its sign.", "The remaining notes are on the crystal's structure and ground state.", "The gap in r²SCAN+rVV10 is typically 20 to 30% too narrow, by our tests."], "structure": {"cell": {"a": 4.298, "b": 16.37, "c": 7.125}, "sites": [["Ca", "4a", 0, 0.0327, 0], ["Ca", "4a", 0, 0.2001, 0.3433], ["Cd", "4a", 0, 0.4015, 0.1643], ["As", "4a", 0, 0.1807, 0.7708], ["As", "4a", 0, 0.4356, 0.7879]], "relaxed_in": "r²SCAN+rVV10", "starting_structure": "a measured one from the Crystallography Open Database"}, "values": {"powder_d_pm_per_V": 13.7, "largest_d_with_pump_and_harmonic_polarised_alike_pm_per_V": 23.8, "light_polarised_for_that_d": "along c", "d_pm_per_V": {"d33": -23.8, "d31": 11.1, "d32": -10.8}, "refractive_indices_for_light_polarised": {"along a": 3.037, "along b": 3.082, "along c": 2.99}, "miller_ratio_pm_per_V": 0.025}, "ground_state": {"method": "r²SCAN+rVV10", "program": "dft", "energy_above_hull_meV_per_atom": 0, "magnetic_order": "none"}, "notes_on_the_results": {"notes": ["Miller's ratio is the powder's d over the cube of the mean linear susceptibility. The run bounds its own numerical error at 0.07 pm/V in an entry of d."]}, "run_times": {"this_property": ["r²SCAN DFPT Raman tensors and χ⁽²⁾ with their ground state (10 atoms, 48 k-points, 384-point k-mesh for the density and further k-points of its own for the field's response): 13 min on 16 vCPUs (Intel Xeon)."]}}